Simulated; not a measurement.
{"material": "HfSi on β-Ga₂O₃(001)", "family": "contacts to zinc oxide and gallium oxide", "design": {"semiconductor": "beta-Ga2O3", "face": "(001)", "contact": "HfSi"}, "name": "HfSi on β-Ga₂O₃(001)", "semiconductor": "beta-Ga2O3", "semiconductor_face": "(001)", "contact": "HfSi", "contact_structure": "FeB type", "contact_space_group": "Pnma", "spin": "none, so any magnetic order is left out", "terminating_element": null, "segregated_element": null, "method": "Periodic cells of alternating semiconductor and contact, each with two interfaces and its own orientation of the contact, which takes the strain. The learned potential PET-MAD chose each cell's endings and arrangement. The DFT code then relaxed all but the semiconductor's middle in r²SCAN (PAW, 480 eV). A barrier joins r²SCAN's Fermi level to the bulk's HSE06 band edges through the electrostatic potential in that middle. It and the interface energy are means of the cell's two interfaces. The interface energy is against the bulk semiconductor and the strained contact, whose strain energy is the learned potential's, at the chemical potentials given, which are in the middle of any range that is left free, and against the pure element for any added atoms. That with no reservoir has each cell at the potentials that favour it least, of those that the two crystals allow. A relaxation has settled once its forces are under 0.12 eV/Å and the next step promises under 0.03 eV, or once they are under 0.35 eV/Å and two steps have gained under 0.03 eV.", "check_against_measurements": {"summary": "This method failed its comparison with measurements on such contacts. Against published electron barriers of 28 contacts on ZnO and β-Ga₂O₃, it was 0.57 eV off (root mean square), and 0.28 eV too low on average. The difference between two contacts was 0.75 eV off, which is worse than the 0.25 eV of predicting none, as it makes barriers vary with the metal far more than measured ones do. Compounds and interface energies are unchecked. That comparison came before the search was made to favour stoichiometric faces, and a rerun of most of its cases was still worse than predicting none. The calculated gaps of ZnO and β-Ga₂O₃ are only 2.50 and 4.19 eV, against a measured 3.35 (as quoted in Allen's thesis, University of Canterbury, 2008) and 4.88 (as quoted by Mock et al., Physical Review B 96, 245205, 2017), so hole barriers are probably too low. So these values are this method's, and aren't known to be a real contact's.", "properties": {}}, "notes": ["every interface is clean and at 0 K; the search lets the outer 3 to 4 Å of each crystal mix, which for a reactive metal can take up most or all of the contact, as that may be only 11 Å thick", "the search is short and can miss the lowest arrangement, and the barriers have no image lowering or band bending", "the k-mesh is shifted to leave out the zone's centre, so states at a band's very edge aren't sampled; a negative barrier means that the Fermi level lies in the band, and its size is rough", "in choosing the cells, any more or less O than a stoichiometric face has was priced at whichever end of the semiconductor's range of chemical potentials favours it least"], "caution": "Some of these results are doubtful; see the notes after them.", "electron_barrier_eV": 0.0, "hole_barrier_eV": 4.19, "hse06_band_gap_eV": 4.19, "interface_energy_J_per_m2": -1.73, "interface_energy_with_no_reservoir_J_per_m2": 0.88, "values_are": "means over the cells", "cells_without_a_result": 0, "barrier_standard_error_eV": 0.51, "barrier_standard_error_is": "from the difference between a cell's two interfaces", "chemical_potentials_against_the_elements_eV": {"Ga": -2.61, "O": -1.74, "Hf": -0.86, "Si": -0.86}, "cells": [{"contact_face": "(100)", "contact_strains_percent": [-0.3, -5.3], "area_angstrom2": 74.5, "formula": "Ga64Hf32O106Si24", "electron_barrier_eV": 0.0, "hole_barrier_eV": 4.19, "interface_energy_J_per_m2": -1.73, "rough_electron_barriers_at_the_semiconductors_upper_and_lower_faces_from_the_field_in_its_middle_eV": [0.51, -0.51], "k_mesh": [4, 2, 1], "largest_force_eV_per_angstrom": 0.109, "relaxation_settled": true, "thickest_mixed_layer_angstrom": 0.2, "contact_atoms": 56, "contact_atoms_over_3.6_angstrom_from_the_semiconductors": 26, "structure_from_the_learned_potential": {"lattice_angstrom": [[-1.519, 6.128, 0.0], [-12.153, 0.0, 0.0], [-5.105, -0.171, 37.393]], "species": ["Si", "Si", "Si", "Si", "Si", "Si", "Si", "Si", "Hf", "Hf", "Hf", "Hf", "Hf", "O", "Hf", "Hf", "Hf", "O", "O", "O", "O", "O", "O", "O", "O", "O", "O", "Ga", "Ga", "Ga", "Ga", "O", "O", "Ga", "O", "Ga", "Ga", "Ga", "O", "O", "O", "O", "O", "O", "O", "O", "Ga", "Ga", "Ga", "Ga", "O", "O", "O", "O", "Ga", "Ga", "Ga", "Ga", "O", "O", "O", "O", "O", "O", "O", "O", "Ga", "Ga", "Ga", "Ga", "O", "O", "O", "O", "Ga", "Ga", "Ga", "Ga", "O", "O", "O", "O", "O", "O", "O", "O", "Ga", "Ga", "Ga", "Ga", "O", "O", "O", "O", "Ga", "Ga", "Ga", "Ga", "O", "O", "O", "O", "O", "O", "O", "O", "Ga", "Ga", "Ga", "Ga", "O", "O", "O", "O", "Ga", "Ga", "Ga", "Ga", "O", "O", "O", "O", "O", "O", "O", "O", "Ga", "Ga", "Ga", "Ga", "O", "O", "O", "O", "Ga", "Ga", "Ga", "Ga", "O", "O", "O", "O", "O", "O", "O", "O", "Ga", "Ga", "Ga", "Ga", "O", "O", "O", "O", "Ga", "Ga", "Ga", "Ga", "O", "O", "O", "O", "O", "O", "O", "O", "Ga", "Ga", "Ga", "O", "O", "Ga", "Ga", "Ga", "Ga", "O", "O", "O", "O", "Ga", "O", "O", "O", "O", "O", "Hf", "O", "Hf", "Hf", "Hf", "Hf", "Hf", "Hf", "Hf", "Si", "Si", "Si", "Si", "Si", "Si", "Si", "Si", "Hf", "Hf", "Hf", "Hf", "Hf", "Hf", "Hf", "Hf", "Si", "Si", "Si", "Si", "Si", "Si", "Si", "Si", "Hf", "Hf", "Hf", "Hf", "Hf", "Hf", "Hf", "Hf"], "cartesian_positions_angstrom": [[-7.149, 0.341, -15.398], [-1.762, 3.365, -15.294], [-10.513, 1.821, -15.311], [-5.207, 4.922, -15.311], [-7.526, 4.404, -14.95], [-10.89, 5.833, -14.85], [-0.584, 1.278, -14.798], [-3.981, 2.88, -14.753], [-5.012, 0.711, -13.852], [-8.353, 2.154, -13.777], [-11.699, 3.652, -13.684], [-3.096, 5.202, -13.556], [-6.03, 3.856, -12.837], [-6.472, 1.798, -12.788], [-2.08, 2.074, -12.692], [-11.032, 0.422, -12.658], [-8.981, 5.508, -12.396], [-9.064, 0.913, -12.307], [-1.245, 4.225, -12.303], [-6.835, 5.708, -12.191], [-1.061, 0.459, -11.999], [-10.542, 4.137, -11.93], [-7.983, 3.6, -11.926], [-4.341, 4.297, -11.856], [-10.808, 0.081, -10.611], [-2.642, 2.665, -10.668], [-7.495, 0.012, -10.521], [-1.222, 3.845, -10.391], [-10.491, 3.402, -10.209], [-4.301, 3.344, -10.217], [-7.514, 3.223, -10.122], [-12.093, 2.491, -10.124], [-5.875, 2.304, -10.065], [-3.195, 0.279, -9.824], [-9.077, 2.305, -9.804], [-9.141, 0.412, -9.544], [-6.098, 0.476, -9.325], [-12.074, 0.687, -9.319], [-7.449, 4.65, -8.931], [-1.521, 4.78, -8.863], [-10.624, 4.694, -8.86], [-4.458, 4.569, -8.856], [-1.463, 0.66, -8.229], [-4.627, 0.576, -8.093], [-7.593, 0.616, -8.066], [-10.584, 0.662, -8.077], [-3.039, 4.84, -7.469], [-6.052, 4.811, -7.427], [-12.164, 4.848, -7.412], [-9.127, 4.862, -7.373], [-3.036, 2.89, -7.278], [-12.146, 2.924, -7.23], [-6.07, 2.903, -7.202], [-9.098, 2.966, -7.135], [-1.522, 1.948, -6.841], [-4.545, 1.943, -6.803], [-7.592, 1.975, -6.764], [-10.618, 2.007, -6.763], [-1.535, 5.173, -6.297], [-10.655, 5.193, -6.275], [-7.585, 5.16, -6.289], [-4.539, 5.19, -6.301], [-10.634, 1.483, -5.039], [-7.598, 1.467, -5.034], [-4.554, 1.487, -5.051], [-1.517, 1.5, -5.077], [-1.519, 4.751, -4.484], [-10.634, 4.751, -4.484], [-7.596, 4.751, -4.484], [-4.557, 4.751, -4.484], [-12.153, 3.757, -4.196], [-9.115, 3.757, -4.196], [-6.076, 3.757, -4.196], [-3.038, 3.757, -4.196], [-12.153, 1.848, -3.866], [-9.115, 1.848, -3.866], [-6.076, 1.848, -3.866], [-3.038, 1.848, -3.866], [-1.519, 6.085, -3.178], [-10.634, 6.085, -3.178], [-7.596, 6.085, -3.178], [-4.557, 6.085, -3.178], [-10.634, 2.013, -2.462], [-7.596, 2.013, -2.462], [-4.557, 2.013, -2.462], [-1.519, 2.013, -2.462], [-10.634, 0.123, -1.775], [-7.596, 0.123, -1.775], [-4.557, 0.123, -1.775], [-1.519, 0.123, -1.775], [-12.153, 4.341, -1.445], [-9.115, 4.341, -1.445], [-6.076, 4.341, -1.445], [-3.038, 4.341, -1.445], [-10.634, 3.348, -1.156], [-7.596, 3.348, -1.156], [-4.557, 3.348, -1.156], [-1.519, 3.348, -1.156], [-12.153, 0.476, -0.616], [-9.115, 0.476, -0.616], [-6.076, 0.476, -0.616], [-3.038, 0.476, -0.616], [-10.634, 2.88, 0.616], [-7.596, 2.88, 0.616], [-4.557, 2.88, 0.616], [-1.519, 2.88, 0.616], [-12.153, 0.008, 1.156], [-9.115, 0.008, 1.156], [-6.076, 0.008, 1.156], [-3.038, 0.008, 1.156], [-12.153, 5.143, 1.445], [-9.115, 5.143, 1.445], [-6.076, 5.143, 1.445], [-3.038, 5.143, 1.445], [-12.153, 3.233, 1.775], [-9.115, 3.233, 1.775], [-6.076, 3.233, 1.775], [-3.038, 3.233, 1.775], [-12.153, 1.343, 2.462], [-9.115, 1.343, 2.462], [-6.076, 1.343, 2.462], [-3.038, 1.343, 2.462], [-10.634, 3.399, 3.178], [-7.596, 3.399, 3.178], [-4.557, 3.399, 3.178], [-1.519, 3.399, 3.178], [-10.634, 1.509, 3.866], [-7.596, 1.509, 3.866], [-4.557, 1.509, 3.866], [-1.519, 1.509, 3.866], [-12.153, 5.727, 4.196], [-9.115, 5.727, 4.196], [-6.076, 5.727, 4.196], [-3.038, 5.727, 4.196], [-10.634, 4.734, 4.484], [-7.596, 4.734, 4.484], [-4.557, 4.734, 4.484], [-1.519, 4.734, 4.484], [-12.149, 1.833, 5.051], [-9.12, 1.864, 5.078], [-6.074, 1.887, 5.025], [-3.034, 1.866, 5.042], [-10.622, 4.356, 6.297], [-7.614, 4.23, 6.239], [-4.548, 4.319, 6.296], [-1.536, 4.286, 6.265], [-6.075, 1.378, 6.756], [-3.004, 1.404, 6.803], [-12.152, 1.373, 6.817], [-9.113, 1.404, 6.843], [-7.586, 0.434, 7.163], [-4.546, 0.441, 7.148], [-1.518, 0.426, 7.238], [-10.612, 0.441, 7.302], [-6.084, 4.66, 7.329], [-9.097, 4.658, 7.4], [-12.208, 4.625, 7.425], [-3.0, 4.6, 7.494], [-12.021, 2.785, 7.983], [-6.126, 2.712, 8.08], [-3.158, 2.705, 8.107], [-9.072, 2.734, 8.261], [-7.471, 4.846, 8.677], [-1.534, 4.835, 8.784], [-10.546, 4.817, 8.93], [-4.478, 4.74, 8.956], [-4.603, 2.742, 9.235], [-10.759, 2.928, 9.318], [-7.516, 3.0, 9.548], [-7.584, 1.039, 9.947], [-4.611, 0.921, 10.089], [-7.671, 5.978, 10.163], [-4.678, 5.945, 10.304], [-1.702, 5.673, 10.322], [-10.45, 5.984, 10.344], [-1.574, 0.739, 10.648], [-5.823, 3.18, 10.647], [-8.332, 4.31, 10.865], [-10.668, 0.089, 10.916], [-11.238, 2.415, 11.64], [-4.798, 5.546, 12.179], [-1.975, 5.134, 12.218], [-10.106, 5.644, 12.222], [-3.389, 2.537, 12.342], [-7.706, 2.227, 12.335], [-5.49, 2.401, 12.44], [-5.892, 0.389, 12.531], [-1.733, 0.811, 12.812], [-8.819, 3.856, 12.798], [-12.122, 5.552, 12.965], [-2.572, 3.792, 13.784], [-6.074, 5.514, 13.815], [-7.84, 0.815, 13.846], [-11.398, 2.368, 14.166], [-6.83, 3.229, 14.861], [-3.511, 1.577, 14.994], [-0.101, 0.118, 15.037], [-10.354, 4.706, 15.027], [-3.845, 5.654, 15.436], [-9.101, 2.651, 15.477], [-12.641, 4.229, 15.53], [-5.755, 1.151, 15.546], [-10.051, 0.442, 16.552], [-1.361, 1.956, 16.544], [-4.738, 3.489, 16.546], [-8.145, 5.027, 16.508], [-7.4, 1.972, 17.488], [-10.811, 3.489, 17.481], [-2.118, 5.027, 17.513], [-3.98, 0.409, 17.487], [-9.89, 5.733, 18.499], [-11.81, 1.143, 18.499], [-3.092, 2.662, 18.495], [-6.505, 4.193, 18.503], [-9.541, 1.665, 19.054], [-0.829, 3.187, 19.035], [-4.275, 4.709, 19.047], [-6.14, 0.123, 19.051], [-12.054, 5.439, 20.047], [-1.844, 0.828, 20.048], [-5.229, 2.348, 20.101], [-8.638, 3.901, 20.103], [-7.868, 0.836, 21.028], [-11.28, 2.387, 20.962], [-2.612, 3.872, 20.955], [-6.009, 5.401, 21.027]]}, "structure_relaxed_in_r2scan": {"lattice_angstrom": [[-1.519, 6.128, 0.0], [-12.153, 0.0, 0.0], [-5.148, -0.171, 37.248]], "species": ["Si", "Si", "Si", "Si", "Si", "Si", "Si", "Si", "Hf", "Hf", "Hf", "Hf", "Hf", "O", "Hf", "Hf", "Hf", "O", "O", "O", "O", "O", "O", "O", "O", "O", "O", "Ga", "Ga", "Ga", "Ga", "O", "O", "Ga", "O", "Ga", "Ga", "Ga", "O", "O", "O", "O", "O", "O", "O", "O", "Ga", "Ga", "Ga", "Ga", "O", "O", "O", "O", "Ga", "Ga", "Ga", "Ga", "O", "O", "O", "O", "O", "O", "O", "O", "Ga", "Ga", "Ga", "Ga", "O", "O", "O", "O", "Ga", "Ga", "Ga", "Ga", "O", "O", "O", "O", "O", "O", "O", "O", "Ga", "Ga", "Ga", "Ga", "O", "O", "O", "O", "Ga", "Ga", "Ga", "Ga", "O", "O", "O", "O", "O", "O", "O", "O", "Ga", "Ga", "Ga", "Ga", "O", "O", "O", "O", "Ga", "Ga", "Ga", "Ga", "O", "O", "O", "O", "O", "O", "O", "O", "Ga", "Ga", "Ga", "Ga", "O", "O", "O", "O", "Ga", "Ga", "Ga", "Ga", "O", "O", "O", "O", "O", "O", "O", "O", "Ga", "Ga", "Ga", "Ga", "O", "O", "O", "O", "Ga", "Ga", "Ga", "Ga", "O", "O", "O", "O", "O", "O", "O", "O", "Ga", "Ga", "Ga", "O", "O", "Ga", "Ga", "Ga", "Ga", "O", "O", "O", "O", "Ga", "O", "O", "O", "O", "O", "Hf", "O", "Hf", "Hf", "Hf", "Hf", "Hf", "Hf", "Hf", "Si", "Si", "Si", "Si", "Si", "Si", "Si", "Si", "Hf", "Hf", "Hf", "Hf", "Hf", "Hf", "Hf", "Hf", "Si", "Si", "Si", "Si", "Si", "Si", "Si", "Si", "Hf", "Hf", "Hf", "Hf", "Hf", "Hf", "Hf", "Hf"], "cartesian_positions_angstrom": [[-7.143, 0.386, -15.38], [-1.791, 3.426, -15.268], [-10.504, 1.866, -15.257], [-5.188, 4.983, -15.272], [-7.5, 4.445, -14.9], [-10.874, 5.861, -14.769], [-0.586, 1.317, -14.777], [-4.01, 2.904, -14.695], [-5.042, 0.724, -13.79], [-8.316, 2.162, -13.725], [-11.724, 3.684, -13.661], [-3.085, 5.2, -13.527], [-6.008, 3.877, -12.806], [-6.432, 1.852, -12.696], [-2.083, 2.07, -12.701], [-11.014, 0.52, -12.662], [-9.033, 5.483, -12.449], [-9.051, 0.925, -12.253], [-1.316, 4.09, -12.22], [-6.833, 5.706, -12.133], [-1.083, 0.449, -11.985], [-10.571, 4.141, -11.872], [-7.998, 3.604, -11.909], [-4.32, 4.295, -11.788], [-10.812, 0.121, -10.594], [-2.708, 2.546, -10.547], [-7.505, -0.025, -10.512], [-1.29, 3.749, -10.352], [-10.513, 3.39, -10.197], [-4.336, 3.328, -10.19], [-7.556, 3.23, -10.135], [-12.108, 2.484, -10.012], [-5.918, 2.33, -9.984], [-3.198, 0.28, -9.861], [-9.097, 2.311, -9.735], [-9.146, 0.404, -9.632], [-6.106, 0.467, -9.367], [-12.073, 0.67, -9.317], [-7.483, 4.629, -8.878], [-1.526, 4.765, -8.848], [-10.633, 4.698, -8.828], [-4.473, 4.561, -8.812], [-1.462, 0.649, -8.202], [-4.626, 0.574, -8.092], [-7.566, 0.616, -8.05], [-10.606, 0.652, -8.044], [-3.038, 4.846, -7.469], [-6.05, 4.816, -7.435], [-12.149, 4.864, -7.419], [-9.117, 4.871, -7.398], [-3.036, 2.894, -7.214], [-12.146, 2.944, -7.151], [-6.064, 2.919, -7.112], [-9.096, 2.977, -7.066], [-1.515, 1.946, -6.841], [-4.548, 1.925, -6.809], [-7.591, 1.966, -6.774], [-10.614, 2.004, -6.768], [-1.532, 5.175, -6.278], [-10.641, 5.205, -6.257], [-7.58, 5.174, -6.268], [-4.536, 5.209, -6.276], [-10.634, 1.495, -5.019], [-7.597, 1.483, -5.015], [-4.552, 1.497, -5.028], [-1.516, 1.509, -5.053], [-1.519, 4.751, -4.484], [-10.634, 4.751, -4.484], [-7.596, 4.751, -4.484], [-4.557, 4.751, -4.484], [-12.153, 3.757, -4.196], [-9.115, 3.757, -4.196], [-6.076, 3.757, -4.196], [-3.038, 3.757, -4.196], [-12.153, 1.848, -3.866], [-9.115, 1.848, -3.866], [-6.076, 1.848, -3.866], [-3.038, 1.848, -3.866], [-1.519, 6.085, -3.178], [-10.634, 6.085, -3.178], [-7.596, 6.085, -3.178], [-4.557, 6.085, -3.178], [-10.634, 2.013, -2.462], [-7.596, 2.013, -2.462], [-4.557, 2.013, -2.462], [-1.519, 2.013, -2.462], [-10.634, 0.123, -1.775], [-7.596, 0.123, -1.775], [-4.557, 0.123, -1.775], [-1.519, 0.123, -1.775], [-12.153, 4.341, -1.445], [-9.115, 4.341, -1.445], [-6.076, 4.341, -1.445], [-3.038, 4.341, -1.445], [-10.634, 3.348, -1.156], [-7.596, 3.348, -1.156], [-4.557, 3.348, -1.156], [-1.519, 3.348, -1.156], [-12.153, 0.476, -0.616], [-9.115, 0.476, -0.616], [-6.076, 0.476, -0.616], [-3.038, 0.476, -0.616], [-10.634, 2.88, 0.616], [-7.596, 2.88, 0.616], [-4.557, 2.88, 0.616], [-1.519, 2.88, 0.616], [-12.153, 0.008, 1.156], [-9.115, 0.008, 1.156], [-6.076, 0.008, 1.156], [-3.038, 0.008, 1.156], [-12.153, 5.143, 1.445], [-9.115, 5.143, 1.445], [-6.076, 5.143, 1.445], [-3.038, 5.143, 1.445], [-12.153, 3.233, 1.775], [-9.115, 3.233, 1.775], [-6.076, 3.233, 1.775], [-3.038, 3.233, 1.775], [-12.153, 1.343, 2.462], [-9.115, 1.343, 2.462], [-6.076, 1.343, 2.462], [-3.038, 1.343, 2.462], [-10.634, 3.399, 3.178], [-7.596, 3.399, 3.178], [-4.557, 3.399, 3.178], [-1.519, 3.399, 3.178], [-10.634, 1.509, 3.866], [-7.596, 1.509, 3.866], [-4.557, 1.509, 3.866], [-1.519, 1.509, 3.866], [-12.153, 5.727, 4.196], [-9.115, 5.727, 4.196], [-6.076, 5.727, 4.196], [-3.038, 5.727, 4.196], [-10.634, 4.734, 4.484], [-7.596, 4.734, 4.484], [-4.557, 4.734, 4.484], [-1.519, 4.734, 4.484], [-12.148, 1.821, 5.026], [-9.118, 1.848, 5.052], [-6.074, 1.867, 5.01], [-3.032, 1.856, 5.015], [-10.601, 4.336, 6.274], [-7.602, 4.224, 6.232], [-4.548, 4.297, 6.269], [-1.52, 4.26, 6.241], [-6.066, 1.37, 6.769], [-3.005, 1.383, 6.794], [-12.149, 1.363, 6.815], [-9.098, 1.409, 6.849], [-7.582, 0.414, 7.098], [-4.54, 0.407, 7.064], [-1.513, 0.397, 7.163], [-10.603, 0.427, 7.232], [-6.069, 4.636, 7.37], [-9.073, 4.646, 7.431], [-12.19, 4.611, 7.429], [-2.992, 4.567, 7.484], [-12.006, 2.769, 7.968], [-6.103, 2.697, 8.079], [-3.156, 2.688, 8.071], [-9.06, 2.723, 8.247], [-7.453, 4.845, 8.707], [-1.53, 4.841, 8.741], [-10.541, 4.804, 8.877], [-4.479, 4.709, 8.897], [-4.576, 2.698, 9.254], [-10.738, 2.904, 9.311], [-7.48, 2.989, 9.608], [-7.558, 1.015, 9.908], [-4.553, 0.875, 9.959], [-7.627, 5.996, 10.282], [-4.646, 5.907, 10.27], [-1.691, 5.643, 10.312], [-10.396, 5.943, 10.332], [-1.558, 0.724, 10.572], [-5.771, 3.128, 10.667], [-8.38, 4.277, 10.841], [-10.628, -0.0, 10.848], [-11.241, 2.427, 11.638], [-4.744, 5.504, 12.142], [-1.956, 5.139, 12.176], [-10.096, 5.659, 12.224], [-3.264, 2.492, 12.256], [-7.664, 2.248, 12.298], [-5.47, 2.398, 12.533], [-5.845, 0.355, 12.334], [-1.82, 0.897, 12.725], [-8.801, 3.87, 12.803], [-12.135, 5.558, 12.9], [-2.571, 3.839, 13.749], [-6.09, 5.526, 13.759], [-7.913, 0.877, 13.804], [-11.391, 2.385, 14.14], [-6.909, 3.289, 14.832], [-3.576, 1.621, 14.896], [-0.159, 0.143, 14.946], [-10.39, 4.723, 14.979], [-3.893, 5.684, 15.377], [-9.134, 2.664, 15.454], [-12.67, 4.233, 15.482], [-5.811, 1.156, 15.449], [-10.112, 0.461, 16.482], [-1.424, 1.977, 16.448], [-4.793, 3.51, 16.439], [-8.2, 5.055, 16.453], [-7.44, 1.978, 17.437], [-10.867, 3.514, 17.43], [-2.175, 5.054, 17.427], [-4.044, 0.441, 17.406], [-9.932, 5.755, 18.427], [-11.862, 1.159, 18.411], [-3.145, 2.685, 18.402], [-6.538, 4.203, 18.414], [-9.598, 1.696, 18.97], [-0.891, 3.228, 18.943], [-4.317, 4.75, 18.969], [-6.18, 0.143, 18.99], [-12.091, 5.465, 19.94], [-1.885, 0.866, 19.937], [-5.263, 2.375, 20.01], [-8.68, 3.925, 20.001], [-7.917, 0.891, 20.934], [-11.338, 2.428, 20.867], [-2.64, 3.918, 20.882], [-6.025, 5.444, 20.94]]}}], "notes_on_the_results": {"notes": ["in cell 1 one or more of the contact's atoms have at least four O neighbours, as in their oxide, which the mixed layer's thickness can miss; the barrier is that of this reacted interface", "in cell 1 the two interfaces together hold much more O than the semiconductor's formula gives, as the search could add and remove atoms; a real contact with less O to draw on could have another barrier", "at electron barriers under 0.31 eV the Fermi level is inside r²SCAN's own conduction band, whose electrons may hold the barrier up", "a negative interface energy may mean that the two crystals gain by reacting, or may come from where a free chemical potential was put in its range. The barrier is that of the arrangements found, and another search could give a different one", "the search could add or remove atoms at the chemical potentials given, as if from a reservoir, and the interface energy includes what that gained; had the two crystals been their only source, with pure elements left over, the same cells would give 0.88 J/m², or less if those elements reacted in turn", "the valence edge is the highest level on the k-mesh, without spin–orbit coupling, so the gap and the hole barrier may be a little over this method's converged values"]}, "run_times": ["structure search with the learned potential PET-MAD (226 atoms): 953 s on 16 vCPUs (Intel Xeon).", "r²SCAN relaxation (226 atoms): 320 s on 16 vCPUs (AMD EPYC).", "r²SCAN single point (226 atoms): 1,037 s on 16 vCPUs (AMD EPYC)."]}